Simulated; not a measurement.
{"formula": "Ca2NiSi2", "space_group": "C2/m", "property": "optical response and colour of a metal", "method": {"name": "r²SCAN", "program": "dft", "known_error": "In our tests on 21 metals, its reflectance near 633 nm missed the measured one by 4 percentage points in the median, but by 19 to 28 in copper, TiN and AuAl₂, and in an earlier test by 38 in VN."}, "notes": ["The spectrum is that of independent particles, without local fields or spin–orbit coupling. The free electrons' damping isn't calculated, but taken as 0.1 eV. The transitions between bands are smeared by 0.1 eV, and their lifetimes, which would smooth peaks and dips, are left out.", "A reflectance is a flat surface's at normal incidence, and the colour is that of its mirror reflection in daylight. They and ε are means over polarisations. The film is free-standing and has that mean ε, and the sunlight is AM1.5G. The sphere is far smaller than the wavelength, and a value for a range is a mean over photon energy. The dip is the lowest clear local minimum from 390 to 750 nm, and its place is only rough.", "The lowest plasmon is taken as the first energy at which ε₁ rises through zero with an ε₂ under 2, or under 5 if that zero is sharp. The strongest peak of energy loss can lie far higher. Over 8 eV ε₁ often grazes zero, so the plasmon can be many eV wide, and another zero could have counted. Its energy hasn't been tested against measurement."], "structure": {"cell": {"a": 10.823, "b": 4.143, "c": 10.181, "beta": 118.26}, "sites": [["Ca", "4i", -0.003, 0, 0.3333], ["Ca", "4i", 0.1902, 0, 0.1078], ["Ni", "4i", 0.2859, 0, 0.6534], ["Si", "4i", 0.314, 0, 0.4378], ["Si", "4i", 0.4964, 0, 0.1182]], "relaxed_in": "r²SCAN", "starting_structure": "a guess, made by putting other elements into a structure that a learned potential had relaxed, and scaling its cell"}, "values": {"unscreened_plasma_energy_of_free_electrons_eV": 3.59, "least_unscreened_plasma_energy_over_polarisations_eV": 2.34, "polarisation_of_plasmon_and_onset": "in the direction in which the crystal conducts best", "lowest_plasmon_eV": 14.25, "interband_onset_eV": null, "reflectance_percent": {"450 nm": 42, "550 nm": 49, "633 nm": 44, "650 nm": 43}, "permittivity_at_633_nm": {"ε1": 5.2, "ε2": 14}, "dip_in_reflectance": {"wavelength_nm": 690, "reflectance_percent": 41}, "interband_ε2": {"0.5 eV": 27, "0.75 eV": 18, "1 eV": 18, "1.25 eV": 15, "1.5 eV": 12, "2 eV": 15, "3 eV": 8.1, "5 eV": 6.4}, "colour_CIELAB": {"L*": 74, "a*": -5, "b*": 6, "C*": 8}, "sunlight_absorbed_by_an_opaque_piece_percent": 50, "daylight_through_a_10_nm_film_percent": 31, "width_of_hyperbolic_range_eV": 0.0, "absorption_of_a_small_sphere_in_water_um2_per_um3": {"400 to 700 nm": 21, "700 to 1350 nm": 8.6}, "mean_interband_ε2_from_800_to_2500_nm": 17}, "ground_state": {"method": "r²SCAN", "program": "dft", "energy_above_hull_meV_per_atom": 62, "magnetic_order": "none"}, "notes_on_the_results": {"notes": ["The free electrons' plasma energy is 3.59 eV (4.7 along b, 3.4 at 44° from c and 2.3 at 16° from a). The plasmon is given for light polarised in the direction in which the crystal conducts best. That polarisation's ε₁ first rises through zero at 1.72 eV, but with an ε₂ of 8.8 that is too damped to count as a plasmon. The lowest zero that is sharp, or has little loss, is the plasmon at 14.25 eV.", "Up to 8 eV, the mean ε₂ of the transitions between bands has a local peak of 15 at 2.1 eV. For light polarised in the direction in which the crystal conducts best, the ε₂ of the transitions between bands is already over 1 at 0.3 eV, the lowest energy that is looked at, so no onset is given. A clear window, in which it stays under 1 just above the plasmon, is looked for only where the plasmon lies under 5 eV.", "At 633 nm, depending on the polarisation, the reflectance runs from 44 to 46%, a contrast of 2 points.", "The absorption of a small sphere of it in water has no strong, clear peak between 0.5 and 5 eV, but rises to 62 μm² per μm³ by 5 eV. The sphere's plasmon needs ε₁ near −3.5 and a small ε₂.", "From 2.12 eV to 5.58 eV, ε₁ is negative for one polarisation and positive for another, and that is the widest of several such stretches. But to count as hyperbolic it has to be larger in size than ε₂ in both, and no such range is 0.05 eV wide. Within that stretch it comes nearest at 2.31 eV, where ε is −3.2 + 14i at 44° from c and 4.0 + 17i at 16° from a."]}, "run_times": {"this_property": ["r²SCAN single point with independent-particle optics (10 atoms, 300 k-points, 136 bands, k·p interpolation between the k-points): 46 s on 16 vCPUs (AMD EPYC)."]}}